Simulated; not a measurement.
{"formula": "Sc5CoPd2", "space_group": "Pbam", "property": "altermagnetism and spin splitting", "method": {"name": "r²SCAN", "program": "The DFT code and BoltzTraP2 26.3.1", "known_error": "Its classing of a given order agreed with a second analysis for all 137 antiferromagnets in our tests, and r²SCAN overstated the largest splitting by 40% in the one metal that we set against photoemission (Yang et al., arXiv:2405.12575)."}, "notes": ["The remaining notes are on the crystal's structure and ground state.", "r²SCAN puts the magnetic metals Cr, Fe and Co too low in energy beside many of their compounds, so one that has been made can seem unstable, most of all where that element is among its competing phases.", "r²SCAN can give a metal moments that are too large, or that the real one lacks, and can choose the wrong order."], "caution": "Some of these results are doubtful; see the notes after them.", "structure": {"cell": {"a": 5.897, "b": 11.158, "c": 4.575}, "sites": [["Sc", "2a", 0, 0, 0], ["Sc", "4g", 0.1497, 0.283, 0], ["Sc", "4h", 0.1661, 0.6068, 0.5], ["Co", "2c", 0, 0.5, 0], ["Pd", "4h", 0.1398, 0.8722, 0.5]], "relaxed_in": "r²SCAN", "starting_structure": "a calculated one from the Alexandria database"}, "values": {"is_altermagnet": true, "largest_spin_moment_within_a_sphere_μB": 1.25, "wave_type": "d", "mean_splitting_in_the_top_1_eV_of_filled_states_eV": 0.039, "mean_splitting_in_the_bottom_1_eV_of_empty_states_eV": 0.024, "largest_splitting_in_those_filled_states_eV": 0.277, "largest_spin_polarisation_of_a_current_percent": 22, "is_clearly_below_other_sorts_of_order": false, "best_other_order_less_best_altermagnet_meV_per_magnetic_atom": -0.9}, "ground_state": {"method": "r²SCAN", "program": "dft", "energy_above_hull_meV_per_atom": 51, "magnetic_order": "antiferromagnetic", "kind_of_order_is_decided_in_this_method": false}, "notes_on_the_results": {"notes": ["In the calculated order, spins are parallel out to 5.90 Å, and opposed in all of the Co–Co pairs at 6.31 Å and in none at 7.46 Å. The real crystal's pattern can be another.", "It is an altermagnet, of d-wave type. No translation or inversion takes one spin's atoms to the other's, but a twofold screw rotation does. So the two spins' bands are split, with a sign that changes across two surfaces through Γ. Of the orders that were searched, the best that isn't an altermagnet lies within 4 meV per Co of it, which is too close to rank. That compares the best order of each sort on the structure and k-points of the search's rougher runs, and so leaves out what each gains by relaxing. An order that alternates from cell to cell is no altermagnet. For each of the 7 distinct ways to double the cell, the one that is most like this order was also run, with no atom moved from this order's own relaxed structure. The lowest of those, which alternates across the (111) planes, lies within 4 meV per Co of it, which is too close to rank. The energy that is given for the best other order counts the lowest of the doubled cells too.", "The splittings leave out spin–orbit coupling, and are between each band and the same band of the other spin at its k-point. A mean splitting is over a mesh of 251 k-points that is skewed to keep off the planes where symmetry allows no splitting. The largest splitting found in the top 1 eV of the filled states is 0.28 eV, between −0.14 and +0.14 eV from the Fermi level, at a point near k = (0.35, 0.3, 0.5). Bands are paired in order of energy, which understates a splitting where they cross. By BoltzTraP2, at 300 K and with one relaxation time for both spins, a current is polarised by up to 22%, one way along [2 1 0] and the other way along [2 −1 0]. Here k is in the reciprocal axes of the conventional cell.", "The remaining notes are on the crystal's structure and ground state.", "The magnetic order is undecided, since the lowest states are too close to rank with confidence."]}, "run_times": {"this_property": ["r²SCAN single point with band energies (16 atoms, 288 k-points, bands at 125 k-points, spin-polarised): 41 s on 16 vCPUs (AMD EPYC).", "BoltzTraP2, band interpolation and Boltzmann transport for one spin (16 atoms, 11 bands, 204 irreducible k-points): 3 s on 16 vCPUs (AMD EPYC).", "r²SCAN single point, 8 runs (spin-polarised): from 16 s (16 atoms, 128 k-points) to 80 s (32 atoms, 64 k-points) on 16 vCPUs, summing to 6.7 min.", "Together these used 2.0 vCPU-hours."]}}